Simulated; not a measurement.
{"formula": "Co2Ge3S3", "space_group": "R-3", "property": "point defect", "of": {"defect": "Br on S's site", "site": ["S", "18f", 0.0538, 0.4529, 0.1002]}, "method": {"name": "DD-RSH-CAM supercell at one k-point, with the atoms held where r²SCAN left them after a search in PBEsol, and corrected for its size", "program": "VASP 6.6.1, with our DFT code for the band gap and the permittivities, and pydefect 0.10.1 for the correction", "known_error": "Seventeen donors' levels were 0.19 eV from measured ones on average, but the six deeper than 0.1 eV were 0.4 off and the worst 1.7."}, "caution": "Some of these results are doubtful; see the notes after them.", "values": {"host_band_gap_eV": 0.71, "stable_charges": null, "transition_levels": null}, "structure": {"cell": {"a": 11.304, "c": 13.877}, "sites": [["Co", "6c", 0, 0, 0.2447], ["Co", "18f", 0.0004, 0.4981, 0.7563], ["Ge", "18f", 0.0109, 0.8376, 0.3396], ["Ge", "18f", 0.0602, 0.4557, 0.6057], ["S", "18f", 0.0189, 0.8381, 0.8345], ["S", "18f", 0.0538, 0.4529, 0.1002]], "relaxed_in": "r²SCAN", "starting_structure": "a calculated one from the Materials Project"}, "ground_state": {"method": "r²SCAN", "program": "our DFT code", "energy_above_hull_meV_per_atom": 0, "magnetic_order": "none"}, "notes_on_the_results": {"notes": ["Charges from +1 to −1 were calculated, in a supercell of 64 atoms whose images lie 11.3 Å apart. There, at one mean-value k-point, away from Γ, VASP relaxed eleven defect structures with PBEsol, and then, with r²SCAN, the best at each charge that the defect held. A relaxation stops, often at its first step in the second functional, once it is predicted to gain under 4 meV more in the first or 8 meV in the second, and that gain is counted. One that runs out of steps may have up to 50 meV left. The size correction (after Kumagai and Oba) uses a static permittivity of 22. Of two sites it is on the one that is lowest at a charge of +1, by 0.01 eV in PBEsol. Its other charges were started only there, and on another site its levels may differ.", "VASP then ran DD-RSH-CAM on two of the defect's structures and on the perfect cell, with the atoms held. Those are the states that were stable in r²SCAN or might become so, and the hybrid hasn't tested any other charge. The valence-band top is the perfect cell's highest level, moved by r²SCAN's step from its k-point to the true top, and the gap of 0.7 eV is DD-RSH-CAM's by our DFT code. DD-RSH-CAM's share of exact exchange falls from 100% at short range to 6% at long range, which is the inverse of the crystal's electronic permittivity, and is half way between at 0.4 Å. Where a band edge is made of d levels whose shell isn't full, DD-RSH-CAM's gap can be far too wide: by 1 to 3 eV in the monoxides from MnO to NiO (Liu et al., 2020, J. Phys.: Condens. Matter 32, 015502). In our tests it is 0.7 eV too wide in TiO₂, whose shell is empty, and in LiCoO₂, whose cobalt has no moment, it is 6.5 eV where HSE06 gives 4.2.", "The defect seems to be neutral at every Fermi level, with no level found in the gap. No positive state was found to be stable in the gap. No negative state was found to be stable in the gap.", "Counting from the valence-band top, the study from r²SCAN's energies, in HSE06's gap of 1.2 eV, has (+1/0) shallow, about 0.048 eV from the conduction-band bottom by a hydrogen-like model.", "At a charge of 0, with one unpaired electron, it has 2 Co at 2.33 to 2.36 Å and 1 Ge at 2.58 Å, where S had 2 Co at 2.23 to 2.26 Å and 2 Ge at 2.38 to 2.56 Å (of which 1 Ge is now 2.85 Å away).", "At a charge of 0, DD-RSH-CAM leaves a force of 0.9 eV/Å, net of any in the perfect cell, on an atom, so that state might gain up to some tenths of an eV by relaxing.", "At a charge of 0 the host's own atoms have taken moments in the hybrid, which the runs without spin lack. That can make it far too stable, so these levels and energies can't be trusted. At a charge of −1 the extra electrons spread widely from each of the search's usual starting structures that settled in PBEsol, whose conduction band lies too low. So four distorted starting structures were relaxed again at a k-point where that band lies 0.08 eV higher. None gave a settled structure with those electrons localised in the gap. A DX centre isn't ruled out.", "In our runs such a defect very seldom keeps an odd electron at every Fermi level, so another stable charge and its level may well have been missed. Only the nearest neighbours are listed, so longer bonds may be left out.", "The remaining notes are on the crystal's structure and ground state.", "At its size, the gap in r²SCAN is typically 20 to 40% too narrow, by our tests, and can be under half the real one."]}, "run_times": {"this_property": ["Our DFT code, r²SCAN DFPT permittivity and Born charges with their ground state (32 atoms, 54 k-points, further k-points of its own for the field's response): 88 s on 16 vCPUs (AMD EPYC).", "Our DFT code, RPA@r²SCAN dielectric matrix at one q-point with its ground state (32 atoms, 1 k-point, 2,135 empty bands, 100 eV screening cutoff): 68 s on 16 vCPUs (AMD EPYC).", "Our DFT code, DD-RSH-CAM single point, 2 runs (32 atoms, 32 k-points): 7.4 to 7.9 min each on 16 vCPUs (AMD EPYC).", "Our DFT code, DD-RSH-CAM's screened stand-in single point with band energies (32 atoms, 32 k-points, bands at 1 k-point): 3.8 min on 32 vCPUs (AMD EPYC).", "Our DFT code, r²SCAN single point (32 atoms, 3×3×3 k-mesh): 19 s on 4 vCPUs (Intel Xeon 6975P-C).", "Our DFT code, HSE06 single point with band energies (32 atoms, 32 k-points, bands at 1 k-point): 2.2 min on 32 vCPUs (AMD EPYC).", "Our DFT code, HSE06 single point (32 atoms, 32 k-points): 4.6 min on 16 vCPUs (AMD EPYC).", "Our DFT code, r²SCAN single point with band energies (32 atoms, 54 k-points, bands at 4 k-points): 10 s on 16 vCPUs (AMD EPYC).", "Our DFT code, r²SCAN DFPT Γ-point phonons, permittivity and Born charges with their ground state (32 atoms, 54 k-points, further k-points of its own for the field's response): 10 s on one H100 GPU.", "pydefect, finite-size charge corrections, 11 runs: 1 to 2 s each on 4 vCPUs, summing to 21 s.", "Its runs, timed or not, include those on the perfect crystal, and the semilocal search for the defect's structures."]}}